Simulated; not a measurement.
{"formula": "Mg2Ta2O7", "space_group": "P-1", "property": "large polarons", "method": {"name": "r²SCAN, by Fröhlich's model and Feynman's solution of it, from the band masses, the Born charges and the vibrations at Γ", "program": "dft", "known_error": "In our tests on six simple semiconductors and halides, the electrons' coupling lay within 20% of the value that follows from measurements in five (listed by Devreese, arXiv:cond-mat/0004497) and was half of it in CuCl (whose measured phonon we took from memory), and holes, edges of d or f bands and compounds of Pb, Bi or Po weren't tested."}, "notes": ["Spin–orbit coupling is left out. Where an edge is made of the levels of Ta, other than s levels, it can change that carrier's mass severalfold, and the other values change with the mass.", "Masses are in electron masses, at the polar phonons' energy from each band edge, and α is the Fröhlich coupling. The model leaves out short-range forces, which can trap a carrier whatever its α.", "Here k is in the reciprocal vectors of the cell that is given.", "The remaining notes are on the crystal's structure and ground state.", "In a wide-gap oxide of Ti, V, Nb, Ta, Mo or W, the gap in r²SCAN is typically 0 to 15% below the measured edge of absorption, by our tests."], "structure": {"cell": {"a": 5.26, "b": 5.095, "c": 5.429, "alpha": 102.3, "beta": 101.92, "gamma": 92.88}, "sites": [["Mg", "2i", 0.034, 0.3414, 0.252], ["Ta", "2i", 0.4194, 0.2073, 0.8087], ["O", "1f", 0.5, 0, 0.5], ["O", "2i", 0.1254, 0.3201, 0.6163], ["O", "2i", 0.2594, 0.9268, 0.9398], ["O", "2i", 0.3279, 0.4743, 0.1276]], "relaxed_in": "r²SCAN", "starting_structure": "a guess, made by putting other elements into another crystal's structure, and relaxing or resizing it with learned potentials"}, "values": {"electron_frohlich_coupling": 3.83, "electron_polaron_binding_meV": 304, "electron_polaron_mass_m_e": 4.9, "hole_frohlich_coupling": 4.84, "hole_polaron_binding_meV": 396, "hole_polaron_mass_m_e": 14, "mean_longitudinal_polar_phonon_meV": 76}, "ground_state": {"method": "r²SCAN", "program": "dft", "energy_above_hull_meV_per_atom": 41, "magnetic_order": "none"}, "notes_on_the_results": {"notes": ["ε∞ is 3.68 and ε₀ is 16.1, and 1/ε∞ − 1/ε₀, as a mean over directions, is 0.204. The longitudinal polar modes that screen most lie between 35 and 114 meV. One mean stands for them only roughly.", "Electrons, at the zone-boundary point k = (0, 0.5, −0.5): the conductivity mass is 1.8, and α uses ⟨√m⟩² = 1.8. Summed over the polar modes, α is 3.83, and with a mean phonon of 75 meV the length √(ħ/2mω) is 5.3 Å. The polaron is bound by 304 meV, and its mass is 4.9. With the band's anisotropy, the coupling adds to the polaron's mass, to first order, as α = 4.35 would in a round band. By direction and band, the masses run from about 0.90 to 4.8 or more, so one mass stands for them only roughly. So heavy a carrier, with so short a length, may really be a small polaron, which this model doesn't describe. The band is no ellipsoid, and by a rough estimate its warping could change the polaron's mass by a tenth to a fifth. Another valley at the zone-boundary point k = (0.5, 0, −0.5), 0.11 eV further from the gap, is left out.", "Holes, at a point near k = (0.03, 0.29, 0.17): the conductivity mass is 3.5, and α uses ⟨√m⟩² = 3.0. Summed over the polar modes, α is 4.84, and with a mean phonon of 76 meV the length √(ħ/2mω) is 4.1 Å. The polaron is bound by 396 meV, and its mass is 14. With the band's anisotropy, the coupling adds to the polaron's mass, to first order, as α = 5.40 would in a round band. By direction and band, the masses run from about 1.7 to 6.4 or more, so one mass stands for them only roughly. So heavy a carrier, with so short a length, may really be a small polaron, which this model doesn't describe. The band is no ellipsoid, and by a rough estimate its warping could change the polaron's mass by a tenth to a fifth. At 0.47 Å⁻¹ from this edge the band is still within 0.05 eV of it, so these carriers' values are rough.", "Each band within 0.12 eV of an edge is calculated out to 0.4 Å⁻¹ from it, and interpolated smoothly between the calculated directions. The conductivity mass is from the carriers' mean squared speed in those bands, by Boltzmann's weights. Their kT is set to two fifths of the phonons' energy, so that a parabolic band's current would be carried at that energy.", "For the coupling and the range of masses, a band is taken as a parabola in each direction, which understates α and the polaron's mass where it flattens further out. Where it doesn't reach the phonons' energy, the parabola is fitted where it comes nearest to that, and is rough. In the coupling, a split-off band counts by its Boltzmann factor at 300 K, or is left out if it's over 0.04 eV away and flat in some direction. A polaron's mass is the conductivity mass times the factor that Feynman's whole solution gives for the ellipsoid that best fits its band.", "The remaining notes are on the crystal's structure and ground state.", "The crystal's relaxation began in space group P-1 with 22 atoms in the primitive cell, and ended within 0.03 Å of a smaller cell in that group."]}, "run_times": {"this_property": ["r²SCAN DFPT Γ-point phonons, permittivity and Born charges with their ground state (11 atoms, 75 k-points, further k-points of its own for the field's response): 35 s on 16 vCPUs (AMD EPYC).", "r²SCAN single point with band energies, 2 runs (11 atoms, 75 k-points): 6 s (bands at 189 k-points) and 10 s (bands at 393 k-points) on 16 vCPUs (AMD EPYC).", "r²SCAN single point with band energies, 4 runs (11 atoms, 75 k-points): from 10 s to 11 s (both of those: bands at 7 k-points) on 4 vCPUs (AMD EPYC), summing to 42 s.", "Together these used 16 vCPU-minutes."]}}